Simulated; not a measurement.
{"formula": "C20H14F2N2", "space_group": "P2_1/c", "property": "effective masses", "method": {"name": "r²SCAN+rVV10 without spin–orbit coupling or phonons, as the bare bands' conductivity masses, averaged over each edge's carriers at 300 K", "program": "The DFT code and BoltzTraP2 26.3.1", "known_error": "We have no test on crystals of molecules, whose masses depend strongly on the functional, and whose real carriers often hop as small polarons."}, "notes": ["A carrier's mass is the harmonic mean over directions.", "The distance to the next band is the least at one k-point, among the states within 0.1 eV of the edge.", "Values are capped at 50 mₑ. A heavier mass is only rough, and the interpolation's noise can make it far too light.", "Coordinates of k are in the reciprocal axes of the conventional cell."], "caution": "The crystal's structure or ground state is in some doubt; see the notes after the results.", "values": {"electron_mass_mₑ": 1.9, "electron_masses_by_direction_mₑ": {"along c": 0.68, "along b": 15, "normal to the bc plane": 20}, "electron_density_of_states_mass_mₑ": 4.5, "effective_density_of_conduction_states_at_300_K_per_cm3": 2.4e+20, "conduction_bottom_at": "zone-boundary point k = (0.5, 0, 0)", "distance_to_the_next_conduction_band_eV": 0.0, "hole_mass_mₑ": 0.72, "hole_masses_by_direction_mₑ": {"normal to the ab plane": 0.27, "along a": 2.6, "along b": "over 50"}, "hole_density_of_states_mass_mₑ": 2.6, "effective_density_of_valence_states_at_300_K_per_cm3": 1.1e+20, "valence_top_at": "Γ", "distance_to_the_next_valence_band_eV": 0.0}, "structure": {"cell": {"a": 6.77, "b": 11.193, "c": 10.049, "beta": 104.78}, "sites": [["C", "4e", 0.0545, 0.1065, 0.4496], ["C", "4e", 0.0672, 0.5252, 0.142], ["C", "4e", 0.1221, 0.0821, 0.5885], ["C", "4e", 0.1949, 0.0189, 0.874], ["C", "4e", 0.23, 0.6291, 0.5654], ["C", "4e", 0.257, 0.5138, 0.5184], ["C", "4e", 0.2823, 0.6558, 0.7047], ["C", "4e", 0.3412, 0.0715, 0.1181], ["C", "4e", 0.3643, 0.5672, 0.8006], ["C", "4e", 0.3951, 0.0476, 0.2575], ["H", "4e", 0.0982, 0.1887, 0.4077], ["H", "4e", 0.2082, 0.1136, 0.851], ["H", "4e", 0.22, 0.1462, 0.6547], ["H", "4e", 0.1635, 0.6962, 0.4893], ["H", "4e", 0.2562, 0.7447, 0.7397], ["H", "4e", 0.4035, 0.5876, 0.9096], ["H", "4e", 0.4601, 0.1182, 0.3291], ["N", "4e", 0.1247, 0.5588, 0.2801], ["F", "4e", 0.3739, 0.1829, 0.0764]], "relaxed_in": "r²SCAN+rVV10", "starting_structure": "a measured one from the Crystallography Open Database"}, "ground_state": {"method": "r²SCAN+rVV10", "program": "dft", "energy_above_hull_meV_per_atom": 282, "magnetic_order": "none"}, "notes_on_the_results": {"notes": ["Holes, whose edge lies at Γ: 0.27 mₑ normal to the ab plane, 2.65 along a and 120 along b, with a harmonic mean of 0.72. Their density-of-states mass, with all bands and valleys, is 2.64 mₑ. At the edge's own wavevector, the next band lies 0.02 eV lower. Among the states within 0.1 eV of the edge, that vertical distance falls to zero.", "The remaining notes are on the crystal's structure and ground state.", "Its volume ends 6% smaller than in the measured structure from which it began. The calculation leaves out thermal and zero-point expansion.", "In our tests on crystals of molecules, so narrow a gap in r²SCAN+rVV10 was typically 25 to 40% narrower than HSE06's, which may itself be too narrow."]}, "run_times": {"this_property": ["r²SCAN+rVV10 single point with band energies, 6 runs (76 atoms, 12 k-points): from 27 s (bands at 28 k-points) to 2.7 min (bands at 320 k-points) on 16 vCPUs, summing to 8.8 min.", "BoltzTraP2, band interpolation and Boltzmann transport (76 atoms, 4 bands, 689 irreducible k-points): 10 s on 4 vCPUs (AMD EPYC).", "Together these used 2.4 vCPU-hours."]}}